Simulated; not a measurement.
{"material": "amorphous Zr₇₂Mo₂₈", "family": "amorphous metals", "design": {"base": "Zr", "second": "Mo", "second_percent": 28, "third": null, "third_percent": 0, "fourth": null, "fourth_percent": 0}, "nominal_atomic_percent": {"Mo": 28.0, "Zr": 72.0}, "method": "One cell of this glass, which learned potentials quenched from the melt and DFT then relaxed. One cell's values scatter about the glass's. So fast a quench leaves more disorder than a real glass has, and the composition may really crystallise or unmix. VASP then calculated the cells in r²SCAN at one k-point, without spin. A cell counts as relaxed if no force is over 0.15 eV/Å. For the moduli, our DFT code relaxed the atoms of this cell further, to a tolerance of 0.01 eV/Å, in r²SCAN at one k-point, at VASP's volume and with spin treated as in VASP. No atom moved by more than 0.05 Å. Our DFT code then relaxed the atoms again under each of six strains, at ±1%. A cell gives no moduli if an atom then moves by over 0.15 Å. One k-point is coarse for a metal, so a finer mesh could move the moduli either way. The moduli are Voigt's averages, an upper bound. Neighbours are counted within the mean of their solid-angle shells, and their means are over the atoms. The mean bond length averages each kind of bond's median. The formation energy is from the elements' crystals and molecules, whose runs had their own cutoff and k-meshes, with no correction.", "check_against_measurements": {"summary": "Against measurements on amorphous metals, this method's mean error, and its root-mean-square error in a change, were: density 3% high and 9% (31 cases); Young's modulus 9% low and 17% (58 cases, and 2 with no value). Over amorphous materials of all sorts, they were 1% high and 2% for 50 bond lengths, and 1% high and 13% for 53 coordination numbers. No formation energy or thermal conductivity was compared. Magnetisations were compared almost only for alloys rich in Fe, Co and Ni. The spins start parallel, so a dilute alloy can keep a moment here and really be no ferromagnet, as Co₄₅Y₅₅ did, with 0.12 T. Moduli for which DFT relaxed the atoms under strain, as here, weren't compared with measurements. In those that were, a learned potential proposed how the atoms shift, which relaxes them less fully, and so gives stiffer values. So this record's method is probably further below measured moduli, on average, than that comparison shows.", "properties": {"density": {"bar": "missed, with an error in a change of 9%, against a bar of 5.5% and 80% for predicting no change", "least_change_taken_as_resolved": "10%"}, "Young's modulus": {"bar": "unchecked", "least_change_taken_as_resolved": "22%"}}}, "atoms_in_the_cell": {"Mo": 28, "Zr": 72}, "density_g_per_cm3": 7.316, "youngs_modulus_gpa": 54.417, "mean_coordination": 12.8, "mean_bond_length_angstrom": 3.131, "formation_energy_ev_per_atom": 0.107, "bulk_modulus_gpa": 112.462, "shear_modulus_gpa": 19.17, "failures": [], "structure_from_the_learned_potential": {"cubic_cell_side_angstrom": 12.849, "positions_angstrom": {"Mo": [[11.631, 6.914, 4.703], [6.785, 8.134, 0.528], [12.392, 12.464, 7.393], [11.678, 2.497, 0.963], [7.212, 7.635, 2.853], [3.371, 10.138, 6.469], [7.873, 6.114, 8.628], [12.841, 8.18, 9.045], [2.703, 8.581, 8.513], [1.83, 3.193, 5.407], [3.538, 1.409, 10.016], [10.666, 1.746, 6.912], [12.174, 0.528, 2.646], [3.653, 4.779, 5.243], [7.553, 2.112, 12.439], [8.167, 0.76, 6.443], [12.727, 1.421, 5.335], [4.113, 0.772, 1.964], [9.735, 11.991, 7.925], [1.099, 10.613, 8.068], [12.133, 9.995, 0.292], [2.05, 7.082, 10.781], [9.964, 2.042, 11.762], [11.076, 11.062, 2.31], [5.422, 11.721, 6.474], [7.371, 2.804, 5.147], [8.175, 10.588, 6.426], [12.719, 2.577, 11.117]], "Zr": [[6.605, 2.344, 2.467], [1.426, 11.354, 1.651], [11.511, 10.53, 9.921], [12.253, 7.602, 12.231], [4.819, 9.925, 1.522], [2.757, 9.153, 3.692], [6.53, 10.302, 11.517], [6.016, 0.544, 10.759], [4.182, 6.23, 9.081], [1.22, 0.101, 10.08], [10.911, 6.735, 7.285], [2.035, 8.189, 0.854], [11.183, 0.808, 9.61], [4.158, 8.754, 11.201], [4.104, 7.292, 5.891], [9.194, 5.657, 3.889], [6.043, 9.487, 4.774], [4.101, 5.875, 12.315], [1.262, 4.998, 0.442], [5.991, 4.593, 7.139], [4.698, 1.994, 4.96], [0.94, 8.354, 6.075], [9.131, 3.592, 1.387], [8.958, 12.279, 11.301], [11.942, 4.311, 5.765], [6.214, 5.131, 4.081], [2.403, 3.766, 10.711], [8.349, 1.865, 9.057], [11.962, 12.636, 12.523], [4.067, 11.8, 4.101], [0.515, 2.544, 8.139], [7.223, 12.545, 4.161], [1.524, 5.744, 7.234], [7.142, 11.65, 8.713], [0.247, 3.316, 3.049], [8.953, 4.171, 6.74], [6.385, 12.616, 0.876], [5.488, 3.579, 10.143], [2.034, 0.979, 3.556], [5.691, 8.895, 8.096], [5.609, 1.324, 7.755], [1.568, 6.12, 3.815], [0.653, 11.333, 4.933], [12.623, 8.888, 3.12], [3.579, 12.104, 12.246], [9.408, 9.399, 12.11], [7.745, 7.235, 6.256], [9.464, 9.104, 4.528], [11.218, 4.627, 12.123], [10.128, 6.87, 10.157], [1.412, 9.964, 11.116], [8.982, 6.433, 0.332], [6.458, 5.025, 0.881], [7.969, 10.385, 2.057], [2.507, 0.265, 6.861], [3.393, 3.239, 7.814], [8.829, 9.07, 8.766], [10.033, 2.356, 4.086], [1.604, 1.689, 0.413], [8.224, 4.389, 10.979], [6.866, 7.162, 10.78], [10.397, 12.219, 4.892], [10.027, 8.285, 1.92], [9.409, 0.439, 1.612], [4.661, 2.447, 12.779], [11.284, 9.773, 6.831], [3.56, 3.772, 2.437], [3.897, 11.407, 9.174], [11.659, 5.701, 2.162], [10.729, 3.831, 9.055], [0.11, 5.529, 9.831], [4.441, 6.949, 2.498]]}}, "structure_relaxed_by_dft": {"cubic_cell_side_angstrom": 12.807, "positions_angstrom": {"Mo": [[11.553, 6.893, 4.721], [6.747, 8.324, 0.505], [12.325, 12.392, 7.354], [11.588, 2.526, 1.024], [7.241, 7.421, 2.757], [3.384, 10.108, 6.403], [7.939, 5.498, 8.722], [0.1, 8.032, 8.978], [2.801, 8.525, 8.452], [1.906, 3.218, 5.43], [3.287, 1.442, 10.184], [10.641, 1.79, 6.892], [12.096, 0.493, 2.627], [3.648, 4.882, 5.262], [7.422, 2.121, 12.475], [8.272, 0.764, 6.39], [12.702, 1.371, 5.326], [3.941, 0.606, 1.901], [9.739, 11.994, 7.902], [1.106, 10.512, 8.017], [12.199, 9.954, 0.254], [2.037, 6.979, 10.682], [9.947, 2.069, 11.828], [10.897, 10.97, 2.169], [5.44, 11.701, 6.489], [7.457, 2.514, 4.773], [8.164, 10.482, 6.378], [12.781, 2.528, 11.072]], "Zr": [[6.358, 2.244, 2.349], [1.448, 11.35, 1.623], [11.536, 10.436, 9.9], [12.145, 7.666, 12.101], [4.65, 9.907, 1.416], [2.71, 9.151, 3.667], [6.412, 10.367, 11.346], [5.944, 0.689, 10.64], [4.385, 6.238, 8.933], [1.11, 12.711, 10.031], [10.887, 6.649, 7.275], [1.962, 8.177, 0.854], [11.135, 0.815, 9.627], [4.239, 8.795, 10.997], [4.162, 7.32, 5.858], [9.12, 5.714, 4.013], [6.065, 9.333, 4.739], [4.081, 6.102, 12.251], [1.251, 4.985, 0.448], [5.953, 4.488, 6.977], [4.642, 1.994, 4.938], [0.982, 8.237, 6.082], [8.921, 3.689, 1.526], [8.885, 12.332, 11.319], [12.041, 4.311, 5.802], [6.166, 5.005, 4.067], [2.449, 3.957, 10.643], [8.296, 1.978, 9.098], [11.861, 12.573, 12.483], [4.125, 11.706, 4.043], [0.559, 2.499, 8.128], [7.197, 12.407, 4.119], [1.687, 5.689, 7.406], [7.205, 11.726, 8.706], [0.345, 3.312, 3.031], [8.885, 4.049, 6.573], [6.265, 12.499, 0.796], [5.588, 3.778, 10.139], [2.001, 0.943, 3.626], [5.74, 8.988, 8.042], [5.716, 1.375, 7.64], [1.576, 6.105, 3.77], [0.656, 11.268, 4.938], [12.535, 8.93, 3.26], [3.475, 12.126, 12.147], [9.374, 9.534, 12.053], [7.771, 7.193, 6.481], [9.412, 9.029, 4.489], [11.136, 4.661, 12.178], [10.058, 6.886, 10.061], [1.489, 9.861, 11.06], [8.898, 6.522, 0.358], [6.289, 4.995, 0.873], [7.862, 10.306, 2.078], [2.535, 0.238, 6.835], [3.469, 3.097, 7.862], [8.823, 9.131, 8.823], [10.209, 2.446, 4.018], [1.526, 1.693, 0.395], [8.231, 4.406, 11.185], [6.881, 7.176, 10.697], [10.36, 12.157, 4.848], [10.059, 8.275, 1.873], [9.282, 0.515, 1.668], [4.459, 2.482, 12.686], [11.263, 9.691, 6.768], [3.497, 3.806, 2.441], [3.916, 11.414, 9.12], [11.584, 5.638, 2.221], [10.652, 3.807, 9.066], [12.763, 5.409, 9.816], [4.41, 6.937, 2.559]]}}, "run_times": ["tight r²SCAN relaxation in our DFT code, 6 runs (100 atoms): 70 to 127 s each on 16 vCPUs (AMD EPYC, Intel Xeon).", "r²SCAN relaxations in our DFT code at a strain of each sign, 26 runs (100 atoms): 79 to 268 s each on 16 vCPUs (AMD EPYC, Intel Xeon)."]}